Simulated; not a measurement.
{"formula": "ZnInGaO4", "space_group": "Cmcm", "property": "Seebeck coefficient against doping and temperature", "of": {"carriers": "holes"}, "method": {"name": "Boltzmann equation at a constant relaxation time, on HSE06's bands with spin–orbit coupling, as our own script fitted them to its levels and r²SCAN's", "program": "The DFT code and BoltzTraP2 26.3.1"}, "notes": ["BoltzTraP2 interpolated the bands from 191 k-points that symmetry leaves distinct, and misses further points near the edges by about 1 meV.", "Each mass is that of one parabolic band with as many holes and the same conductivity or Seebeck coefficient.", "While one sign of carrier conducts, the coefficient depends on how the relaxation time changes with energy, and not on its length. The second set of values has scattering in proportion to the density of states, which in doped crystals missed measurements by more, nearly always falling short, and sometimes had the wrong sign.", "Doping only moves the Fermi level in the static crystal's bands, which is crude at 10²¹ per cm³. Phonon drag and polarons are left out, and whether the crystal can be so doped or so heated isn't calculated.", "The remaining notes are on the crystal's structure and ground state.", "The gap of an oxide of Zn, Cd, In or tetravalent Sn in r²SCAN is often half the real one."], "caution": "Some of these results are doubtful; see the notes after them.", "values": {"net_doping_per_cm3": [1e+18, 1e+19, 1e+20, 1e+21], "seebeck_coefficient_microvolt_per_K": {"300 K": [689, 491, 299, 132], "600 K": [782, 583, 386, 194], "900 K": [820, 621, 423, 226]}, "seebeck_coefficient_with_scattering_by_density_of_states_microvolt_per_K": {"300 K": [607, 409, 222, 97], "600 K": [731, 533, 338, 166], "900 K": [790, 592, 395, 207]}, "seebeck_coefficient_by_axis_microvolt_per_K": {"a": {"300 K": [696, 498, 305, 136], "600 K": [786, 588, 390, 198], "900 K": [823, 625, 426, 229]}, "b": {"300 K": [616, 418, 223, 77], "600 K": [739, 541, 346, 183], "900 K": [819, 622, 426, 245]}, "c": {"300 K": [663, 465, 272, 108], "600 K": [744, 546, 348, 156], "900 K": [778, 580, 382, 184]}}, "conductivity_over_relaxation_time_1e18_per_ohm_m_s": {"300 K": [0.013, 0.13, 1.3, 13], "600 K": [0.013, 0.13, 1.3, 12], "900 K": [0.012, 0.12, 1.2, 12]}, "conductivity_over_relaxation_time_by_axis_1e18_per_ohm_m_s": {"a": {"300 K": [0.034, 0.34, 3.4, 34], "600 K": [0.034, 0.34, 3.4, 33], "900 K": [0.032, 0.32, 3.2, 32]}, "b": {"300 K": [0.0012, 0.012, 0.11, 0.52], "600 K": [0.00065, 0.0065, 0.063, 0.51], "900 K": [0.00056, 0.0056, 0.055, 0.52]}, "c": {"300 K": [0.005, 0.05, 0.49, 3.9], "600 K": [0.0036, 0.036, 0.36, 3.1], "900 K": [0.0029, 0.028, 0.28, 2.5]}}, "fermi_level_below_the_valence_band_top_eV": {"300 K": [-0.14, -0.08, -0.01, 0.07], "600 K": [-0.34, -0.22, -0.1, 0.04], "900 K": [-0.55, -0.38, -0.19, 0.0]}, "conductivity_mass_in_electron_masses": {"300 K": [2.1, 2.1, 2.1, 2.2], "600 K": [2.2, 2.2, 2.2, 2.3], "900 K": [2.4, 2.4, 2.4, 2.4]}, "seebeck_mass_in_electron_masses": {"300 K": [4.6, 4.6, 4.7, 5.1], "600 K": [4.7, 4.7, 4.7, 4.6], "900 K": [4.2, 4.2, 4.2, 4.0]}, "highest_power_factor_over_relaxation_time_1e10_W_per_m_K2_s": {"300 K": 22, "600 K": 46, "900 K": 60}, "doping_at_that_power_factor_per_cm3": {"300 K": 1e+21, "600 K": 1e+21, "900 K": 1e+21}, "seebeck_coefficient_at_that_power_factor_microvolt_per_K": {"300 K": 135, "600 K": 194, "900 K": 226}, "gap_of_these_bands_eV": 2.74}, "structure": {"cell": {"a": 5.797, "b": 8.96, "c": 6.419}, "sites": [["Zn", "4c", 0, 0.3383, 0.25], ["In", "4a", 0, 0, 0], ["Ga", "4c", 0, 0.6536, 0.25], ["O", "8f", 0, 0.2367, 0.5119], ["O", "8g", 0.2389, 0.5086, 0.25]], "relaxed_in": "r²SCAN", "starting_structure": "a calculated one from the Alexandria database"}, "ground_state": {"method": "r²SCAN", "program": "dft", "energy_above_hull_meV_per_atom": 62, "magnetic_order": "none"}, "notes_on_the_results": {"notes": ["The bands are r²SCAN's, corrected by a fit to HSE06's own levels at 38 k-points. Near the edges the fit misses a point that is left out of it by about 3 meV, on average.", "The bands have a gap of 2.74 eV, against a gap of 1.59 eV in r²SCAN with spin–orbit coupling.", "Within 0.3 eV of their top, the valence bands have maxima at the zone-boundary point k = (0, 1, 0) (one valley) and at the zone-boundary point k = (0, 0, 0.5) (one valley, 0.11 eV lower). Here k is in the reciprocal axes of the conventional cell. Valleys with a barrier of under 15 meV between them count as one.", "The values without an axis are for grains of all orientations side by side. It can conduct under 5% as well along b as it does at best, so the coefficient there is of little use.", "The highest power factor is sought among the dopings of 10¹⁷ to 10²¹ per cm³ that give the coefficient the carriers' own sign, and leave the Fermi level within 0.5 eV of the gap. At 600 and 900 K it is still rising at one of those limits.", "The remaining notes are on the crystal's structure and ground state.", "Another structure of this formula, one from the Materials Project in space group R3m, lies 40 meV per atom below the crystal."], "on_the_method": {"known_error": "In our only tests with gaps over 1 eV in r²SCAN, on three oxides and TiCoSb, whose gaps reach 2.2 eV, it fell short of all 14 measured coefficients, typically by a third."}}, "run_times": {"this_property": ["r²SCAN+SOC single point with band energies, 5 runs (14 atoms, 60 k-points): from 11 s (bands at 52 k-points) to 22 s (bands at 73 k-points) on 16 vCPUs (AMD EPYC), summing to 74 s.", "Gaussian-process model of a hybrid's correction to the bands, 3 runs: 1 to 2 s each on 4 vCPUs, summing to 5 s.", "HSE06+SOC single point with band energies, 2 runs (14 atoms, 3×3×3 k-mesh, light settings): 1.8 min (bands at 18 k-points) and 1.8 min (bands at 12 k-points) on 16 vCPUs (AMD EPYC).", "BoltzTraP2, band interpolation and Boltzmann transport (14 atoms, 9 bands, 191 irreducible k-points): 5 s on 4 vCPUs (AMD EPYC).", "BoltzTraP2, band interpolation and search for valleys (14 atoms, 9 bands, 191 irreducible k-points): 3 s on 4 vCPUs (Intel Xeon).", "Together these used 77 vCPU-minutes."]}}